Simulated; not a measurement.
{"formula": "Sr2Ir4InGa3", "space_group": "P-4m2", "property": "orbital make-up of the electronic states", "method": {"name": "r²SCAN, with Löwdin's projections of the states", "program": "our DFT code", "known_error": "In our tests on 61 crystals, our DFT code and VASP agreed within 0.05 eV on a centre and 1 point on a share nine times in ten, but another choice of orbitals often changes a share by 10 to 60% of itself, and typically moves a centre by 0.1 eV, or by 0.3 for an early metal's d and 0.7 for a metal's p."}, "notes": ["Our DFT code projects the states on free atoms' orbitals, made orthogonal by Löwdin's method, and our own script averages over energy, so counts and shares are approximate.", "A shell's centre is the mean energy of the middle 80% of its filled states, over all its element's atoms, and its marks are the means around their 10% and 90% points. Its count includes its share of the bonds, so a formally empty shell has one too.", "Energies are from the Fermi level, and states are counted down to −12 eV, or −17 for In 5s, In 5p, Ga 4s and Ga 4p. A shell may have gaps between its marks, so its centre is a mean and needn't be a level. Weight in a distant band can pull a mark far out, and the centre too.", "Densities of states are of both spins, and are converged to about 5%, except beside narrow peaks and in dips. Those at the Fermi level are averaged over about 0.1 eV, so beside a steep edge they take in its tail.", "The rest of the states lies in shells that aren't named, such as most elements' outer s, or in no orbital, as between the atoms. Most metals' empty p shells aren't projected on, so their neighbours' counts and shares take in part of that weight.", "The empty d shell of Sr is projected on for the shares, and not for the counts.", "The d shell of Sr is wide enough to take in part of the neighbours' states, so its weight at the Fermi level can be too high.", "These states are calculated without spin–orbit coupling, which would split In 5p and Ir 5d."], "values": {"filled_shells": {"Ir 5d": {"electrons_per_atom": 8.3, "centre_eV": -2.19, "lower_mark_eV": -4.1, "upper_mark_eV": -1.0}, "In 5s": {"electrons_per_atom": 1.2, "centre_eV": -6.13, "lower_mark_eV": -8.8, "upper_mark_eV": -1.9}, "In 5p": {"electrons_per_atom": 2.0, "centre_eV": -3.68, "lower_mark_eV": -7.6, "upper_mark_eV": -1.0}, "Ga 4s": {"electrons_per_atom": 1.3, "centre_eV": -6.81, "lower_mark_eV": -8.5, "upper_mark_eV": -2.7}, "Ga 4p": {"electrons_per_atom": 2.2, "centre_eV": -3.12, "lower_mark_eV": -5.7, "upper_mark_eV": -0.8}}, "states_at_the_fermi_level_per_eV_per_atom": 0.38, "mean_states_per_eV_per_atom_in_ranges_from_the_fermi_level": {"−1.5 to 0 eV": 0.67, "−0.3 to 0 eV": 0.36, "0 to 0.3 eV": 0.37, "0 to 1.5 eV": 0.4}, "shares_at_the_fermi_level_percent": {"Ir 5d": 42, "Ga 4p": 25, "Sr 4d": 11, "In 5p": 7, "Ga 4s": 4, "In 5s": 1, "the rest": 9}, "states_at_the_fermi_level_per_eV_per_atom_of_its_element": {"Sr 4d": 0.21, "Ir 5d": 0.4, "In 5s": 0.057, "In 5p": 0.28, "Ga 4s": 0.051, "Ga 4p": 0.31}}, "structure": {"cell": {"a": 4.345, "c": 10.475}, "sites": [["Sr", "2g", 0, 0.5, 0.2356], ["Ir", "1a", 0, 0, 0], ["Ir", "1b", 0.5, 0.5, 0], ["Ir", "2g", 0, 0.5, 0.6396], ["In", "1c", 0.5, 0.5, 0.5], ["Ga", "1d", 0, 0, 0.5], ["Ga", "2g", 0, 0.5, 0.881]], "relaxed_in": "r²SCAN", "starting_structure": "a calculated one from the Alexandria database"}, "ground_state": {"method": "r²SCAN", "program": "our DFT code", "energy_above_hull_meV_per_atom": 57, "magnetic_order": "none"}, "notes_on_the_results": {"notes": ["Within 1.5 eV of the Fermi level the density of states, per eV and atom and averaged over about 0.1 eV, is highest (1.76) at the lower end of that range. Within 1.5 eV of the Fermi level it is lowest (0.33) at +0.65 eV."]}, "run_times": {"this_property": ["Our DFT code, r²SCAN single point with density of states, 2 runs (10 atoms, 256 k-points, 1,575-point k-mesh for the density of states): 34 s each on 16 vCPUs (AMD EPYC).", "Of these, the runs added for the analysis of the shells (methods run: r²SCAN) used 9.1 vCPU-minutes.", "Of these, the runs added for the analysis of the Fermi level (methods run: r²SCAN) used 9.1 vCPU-minutes.", "A calculation may also rest on runs that weren't added for it."]}}